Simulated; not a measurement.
{"formula": "CsAsP2O8", "space_group": "P-3", "property": "effective masses", "method": {"name": "r²SCAN without spin–orbit coupling or phonons, as the bare bands' conductivity masses, averaged over each edge's carriers at 300 K", "program": "The DFT code and BoltzTraP2 26.3.1", "known_error": "We have no test on bands as narrow as its holes', whose masses depend strongly on the functional, and whose real carriers often hop as small polarons, while in our tests the electrons' masses of 12 semiconductors were 8% off HSE06's."}, "notes": ["A carrier's mass is the harmonic mean over directions.", "The distance to the next band is the least at one k-point, among the states within 0.1 eV of the edge.", "A density-of-states mass gives the effective density of states at 300 K, and can lie under the conductivity mass where a band isn't parabolic.", "The remaining notes are on the crystal's structure and ground state.", "The gap in r²SCAN is typically 20 to 30% too narrow, by our tests."], "values": {"electron_mass_mₑ": 1.6, "electron_masses_by_direction_mₑ": {"in the ab plane": 1.4, "along c": 2.4}, "electron_density_of_states_mass_mₑ": 1.4, "effective_density_of_conduction_states_at_300_K_per_cm3": 4.2e+19, "conduction_bottom_at": "Γ", "distance_to_the_next_conduction_band_eV": 2.96, "hole_mass_mₑ": 3.9, "hole_masses_by_direction_mₑ": {"in the ab plane": 5.2, "along c": 2.6}, "hole_density_of_states_mass_mₑ": 6.5, "effective_density_of_valence_states_at_300_K_per_cm3": 4.1e+20, "valence_top_at": "A", "distance_to_the_next_valence_band_eV": 0.0}, "structure": {"cell": {"a": 4.667, "c": 9.271}, "sites": [["Cs", "1a", 0, 0, 0], ["As", "1b", 0, 0, 0.5], ["P", "2d", "1/3", "2/3", 0.324], ["O", "2d", "1/3", "2/3", 0.1645], ["O", "6g", 0.0451, 0.3341, 0.3844]], "relaxed_in": "r²SCAN", "starting_structure": "a calculated one from the Open Quantum Materials Database"}, "ground_state": {"method": "r²SCAN", "program": "dft", "energy_above_hull_meV_per_atom": 0, "magnetic_order": "none"}, "notes_on_the_results": {"notes": ["Two bands meet at the valence top, to within 5 meV."]}, "run_times": {"this_property": ["r²SCAN single point with band energies (12 atoms, 75 k-points, bands at 68 k-points): 7 s on 4 vCPUs (AMD EPYC).", "r²SCAN single point with band energies, 3 runs (12 atoms, 75 k-points): from 10 s (bands at 320 k-points) to 12 s (bands at 280 k-points) on 16 vCPUs (AMD EPYC), summing to 33 s.", "BoltzTraP2, band interpolation and Boltzmann transport (12 atoms, 5 bands, 312 irreducible k-points): 4 s on 4 vCPUs (Intel Xeon).", "Together these used 9.5 vCPU-minutes."]}}